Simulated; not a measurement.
{"formula": "Sc3SiSe", "space_group": "P2_1/m", "property": "magnetic ground state among collinear orders", "method": {"name": "r²SCAN", "program": "dft", "known_error": "On metals with no moment on V to Ni or in an f shell in our tests, it told rightly whether a magnet has a net moment or is an antiferromagnet in 4 of 7, gave moments to 7 of 18 that have no magnetic order, and made weak magnets' moments several times too large. Its competing phases and elements may have used one too. Put on one zero, their energies agreed within 0.13 meV per atom in nine of ten, but about one magnetic run in fifty ended in another state."}, "notes": ["The moments are spins alone, and a site's is that within a sphere whose radius is about 0.4 of its atom's shortest bond.", "A label such as Sc1 counts that element's sites, in the structure's order."], "caution": "Some of these results are doubtful; see the notes after them.", "values": {"magnetic_order": "ferromagnetic", "kind_of_order_is_decided_in_this_method": false, "net_moment_μB_per_formula_unit": 0.54, "magnetisation_T": 0.057, "site_moments_μB": {"Sc1": 0.11, "Sc2": 0.09, "Sc3": 0.07}, "spin_polarisation_at_fermi_level_percent": -32, "list_of_orders": [{"order": "parallel spins", "energy_meV_per_magnetic_atom": 0}, {"order": "no moments", "energy_meV_per_magnetic_atom": 2.5}]}, "structure": {"cell": {"a": 7.624, "b": 3.786, "c": 7.644, "beta": 95.09}, "sites": [["Sc", "2e", 0.1085, 0.25, 0.371], ["Sc", "2e", 0.6176, 0.25, 0.3311], ["Sc", "2e", 0.8444, 0.25, 0.9878], ["Si", "2e", 0.1364, 0.25, 0.7488], ["Se", "2e", 0.6397, 0.25, 0.6826]], "relaxed_in": "r²SCAN", "starting_structure": "a calculated one from the Alexandria database"}, "ground_state": {"method": "r²SCAN", "program": "dft", "energy_above_hull_meV_per_atom": 102}, "notes_on_the_results": {"notes": ["By their coarse meshes of k-points, the list's energies can be several meV off.", "The polarisation is averaged over about 0.1 eV, and is negative since it favours the minority spin.", "The magnetic order is undecided, since the lowest states are too close to rank with confidence. One of them has no moments, and the values are for another. The pairs that Se bridges at over 140° are Sc–Se–Sc at 5.16 Å (148°) and 5.45 Å (169°). DFT often gives a metal weak moments that the real one lacks, so this one's may not be real.", "This is the lowest state found from eight collinear starts. The list's distances and energies, per Sc, are from rougher runs with fewer k-points, on the structure relaxed from parallel spins. With the two compared states relaxed and with the full k-points, the best other state lies 1.1 meV per Sc higher."]}}